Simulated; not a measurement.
{"formula": "Na2V3F8", "space_group": "C2/m", "property": "relaxed structure and formation energy", "method": {"name": "r²SCAN+U (U = 1 eV on V)", "program": "dft", "known_error": "On oxides and halides with a U in our tests, it missed measured formation enthalpies by 0.03 eV per atom and volumes by 1% on average. Its competing phases and elements may have used any of our builds. Put on one zero, their energies agreed within 0.13 meV per atom in nine of ten, but about one magnetic run in fifty ended in another state."}, "notes": ["A learned potential took the relaxation's first steps, and DFT finished it. No distortion of lower symmetry was looked for, except any that an order of spins or orbitals brings, so the crystal may be unstable against one.", "The hull is built from a list of measured and predicted phases of these elements, in the same method. Most of those were relaxed by a learned potential and then loosely by DFT, which in a few left the potential's cell as it was.", "The energies of the metals with a U, and of O₂, F₂ and Cl₂, each have a shift that is fitted to measured formation enthalpies.", "In our tests on fluorides of Cr and Co, the method favoured the metal's higher valence by about 0.2 eV per metal atom, which bears on the energy above the hull.", "A label such as V1 counts that element's sites, in the structure's order.", "The formation energy is relative to bcc Na, V's fitted energy and F₂'s fitted energy.", "Our list of phases has no other structure of this formula, so none was compared.", "Its gap is called direct or indirect in the zone of the magnetic cell, which is twice as large as the crystal's primitive cell and folds its bands.", "In our tests on five chlorides and bromides, the gap in r²SCAN with a U was up to 1.5 eV too narrow. We have tested no fluoride, whose gap may be several eV too narrow.", "r²SCAN+U can choose the wrong magnetic order, or give one to a crystal that really has none."], "structure": {"cell": {"a": 11.192, "b": 6.308, "c": 5.275, "beta": 109.32}, "sites": [["Na", "4i", 0.2777, 0, 0.8508], ["V", "2a", 0, 0, 0], ["V", "4h", 0, 0.2587, 0.5], ["F", "4i", 0.1026, 0, 0.4162], ["F", "4i", 0.3936, 0, 0.577], ["F", "8j", 0.1131, 0.2247, 0.8999]], "relaxed_in": "r²SCAN+U (U = 1 eV on V)", "before_relaxation": {"source": "a calculated one from the Alexandria database", "space_group": "C2/m", "cell": {"a": 11.109, "b": 6.5, "c": 5.534, "beta": 107.71}, "sites": [["Na", "4i", 0.2862, 0, 0.8701], ["V", "2a", 0, 0, 0], ["V", "4h", 0, 0.2559, 0.5], ["F", "4i", 0.0992, 0, 0.3987], ["F", "4i", 0.3979, 0, 0.5896], ["F", "8j", 0.112, 0.2219, 0.8852]]}}, "values": {"formation_energy_eV_per_atom": -2.973, "energy_above_hull_meV_per_atom": 33, "band_gap_eV": 2.51, "gap_is_direct": false, "least_direct_gap_eV": 2.52, "density_g_per_cm3": 3.32, "volume_Å3_per_atom": 13.52, "magnetic_order": "antiferromagnetic", "kind_of_order_is_decided_in_this_method": true, "net_moment_μB_per_formula_unit": 0.0, "dimensions_of_bonding": 3, "is_polar": false, "nearest_neighbours_Å": {"V–F": 2.05, "Na–F": 2.24}, "neighbours": {"Na": "6 F at 2.24 to 2.47 Å [NaF₆ trigonal prism]", "V1": "6 F (4 at 2.08 and 2 at 2.11 Å) [VF₆ octahedron, angles 84 to 96°]", "V2": "6 F (2 at 2.05, 2 at 2.08 and 2 at 2.12 Å) [VF₆ octahedron, angles 80 to 98°]", "F1": "3 V (1 at 2.11 and 2 at 2.12 Å) and 1 Na at 2.47 Å", "F2": "2 V at 2.05 Å and 1 Na at 2.24 Å", "F3": "2 V at 2.08 Å and 2 Na at 2.28 and 2.41 Å"}, "shortest_distances_of_other_pairs_Å": {"V–V": 3.04, "Na–V": 3.45, "Na–Na": 3.67}, "lowest_mixture_of_other_formulas": [{"formula": "NaVF3", "space_group": "Pnma", "share_of_atoms": 0.769, "formation_energy_eV_per_atom": -3.008, "structure_is_from": "the Materials Project"}, {"formula": "VF2", "space_group": "P4_2/mnm", "share_of_atoms": 0.231, "formation_energy_eV_per_atom": -2.998, "structure_is_from": "the Materials Project"}], "energy_above_that_mixture_meV_per_atom": 33}, "notes_on_the_results": {"notes": ["Through its 6 F, Na shares edges with 2 Na and 3 V, and corners with 7 V. Through its 6 F, V1 shares edges with 2 Na and 4 V, and corners with 6 Na. Through its 6 F, V2 shares edges with 2 Na and 4 V, and corners with 4 Na.", "The relaxed crystal is itself among the listed phases, one from Alexandria.", "Occupations of the d shells' natural orbitals, out of 1 for each spin, with U = 1 eV on V: V1, majority 1.00, 0.99 × 2, 0.12, 0.11 and minority 0.10, 0.09, 0.04 × 3; V2, majority 0.99 × 3, 0.11 × 2 and minority 0.10 × 2, 0.04 × 3."]}, "run_times": {"relaxation_and_ground_state": ["The learned potential PET-OMat, first guess at the structure, which DFT may not use (13 atoms): 10 s on 4 vCPUs (AMD EPYC).", "r²SCAN+U single point, 13 runs: from 6 s (13 atoms, 36 k-points, light settings) to 49 s (26 atoms, 24 k-points, spin-polarised, light settings) on 4 vCPUs (Intel Xeon), summing to 3.9 min.", "r²SCAN+U single point, 8 runs (spin-polarised): from 3 s (26 atoms, 24 k-points, light settings) to 24 s (26 atoms, 126 k-points) on 16 vCPUs, summing to 88 s.", "r²SCAN+U relaxation, 3 runs (spin-polarised): from 8 s (13 atoms, 60 k-points, 6 steps) to 18 s (26 atoms, 30 k-points, 5 steps) on 16 vCPUs, summing to 43 s.", "r²SCAN+U single point with band energies, 2 runs (26 atoms, 126 k-points, spin-polarised): 64 s (bands at 29 k-points) and 69 s (bands at 133 k-points) on 16 vCPUs (Intel Xeon).", "Together these used 87 vCPU-minutes."]}}